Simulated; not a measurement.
{"material": "amorphous Si₀.₈Sm₀.₂O₁.₉ on GaN", "family": "amorphous insulators on GaN and silicon carbide", "design": {"channel": "GaN", "host": "Si", "guest": "Sm", "share": 0.2, "nitrogen": 0}, "what": "one periodic stack of amorphous Si₀.₈Sm₀.₂O₁.₉ and GaN(0001), with two interfaces", "formula": "Ga120Sm8H18N120O85Si32", "method": "Quenched from the melt with the learned potential PET-MAD, and partly relaxed in r²SCAN (our DFT code) with the channel's inner planes held. The barriers use this stack's line-up, HSE06 edges for the channel, and dielectric-dependent PBE0 edges for the vibrating glass. The channel is two mirrored halves, whose backs are capped with hydrogen and face each other across a gap.", "check_against_measurements": {"summary": "Barriers for holes were compared with 18 photoemission values from three groups, mostly of simple oxides on GaN. A change of insulator within one group's values was 0.63 eV off, against 1.03 eV for predicting no change, but among the metal oxides alone it was hardly better than predicting no change. Barriers for electrons failed the same check (1.6 eV off, no better than no change), and oxynitrides, the interface's own dipole and the other properties are unchecked.", "properties": {"barrier for holes": {"bar": "missed, with an error in a change of 0.63 eV, where 0.5 was allowed and predicting no change gives 1.03", "least_change_taken_as_resolved": "0.65 eV"}}, "failed": {"barrier for electrons": "an error in a change of 1.63 eV, against a bar of 0.50 and 1.60 for predicting no change"}}, "known_limit": "Against 12 measured cases on GaN and SiC, ten of this method's conduction edges were within about 0.8 eV, as often high as low. MgO's was about 3 eV too low, and that of an oxide of Al and Ti 1.5 eV too high. So a change in the barrier for electrons between insulators was no better than predicting none. Where our DFT code holds a lanthanide's 4f shell in the core, it uses pslibrary's PAW files with an added f projector. That projector was set by agreement with VASP, so a repeat in VASP isn't wholly independent.", "caveats": ["The learned potential treated Sm as Y. DFT has Sm with its 4f shell in the core, so the edges leave out any 4f levels.", "By our own rule, a cell is partly crystallised if its cations' strongest Bragg peak is over half a perfect crystal's. Glassy ones have 0.15 to 0.4 of it, and some lie between.", "The hybrid's gaps of these glasses can miss those of real films by about 2 eV either way. Silica's is 9.9 eV against a measured 8.9 (Afanas'ev and Stesmans, 2000), and MgO's barriers on GaN are 2.3 eV for holes and 0.1 for electrons, against a measured 1.2 and 2.8 (Supardan and colleagues, 2019)."], "against_photoemission": "This very pair wasn't compared. In the check's SiO₂ on GaN, the barrier for holes is within 0.1 eV of the median of 2 series of measurements (whose values span 1.2 eV). This design may miss by another amount.", "quench_ps": 13.8, "partly_crystallised": false, "strongest_bragg_peak_of_the_cations": 0.209, "barriers_ev": {"electrons": 3.387, "holes": 1.651}, "r2scan_gap_at_one_k_point_ev": 1.955, "largest_force_left_ev_angstrom": 0.104, "structure_from_learned_potential": {"lattice_angstrom": [[9.567, 5.524, 0.0], [-9.567, 5.524, 0.0], [0.0, 0.0, 48.197]], "sites_fractional": [["Ga", 0.0004, 0.5025, 0.5825], ["Ga", 0.1727, 0.8347, 0.5803], ["Ga", 0.0006, 0.9934, 0.5855], ["Ga", 0.1583, 0.3231, 0.5837], ["Ga", 0.3345, 0.6641, 0.5808], ["Ga", 0.3343, 0.1675, 0.5839], ["Ga", 0.4961, 0.4982, 0.5831], ["Ga", 0.6702, 0.8351, 0.5832], ["Ga", 0.5009, 0.0028, 0.5784], ["Ga", 0.6631, 0.3292, 0.5818], ["Ga", 0.8272, 0.6615, 0.5807], ["Ga", 0.8351, 0.1673, 0.5808], ["N", 0.1699, 0.6657, 0.5682], ["N", 0.3354, 0.0028, 0.5678], ["N", 0.1629, 0.1597, 0.5698], ["N", 0.3255, 0.4931, 0.5696], ["N", 0.5011, 0.8326, 0.5688], ["N", 0.4988, 0.3344, 0.5693], ["N", 0.6609, 0.6663, 0.5688], ["N", 0.8382, 0.9985, 0.5702], ["N", 0.6675, 0.166, 0.5667], ["N", 0.8307, 0.4964, 0.5691], ["N", 0.0002, 0.8294, 0.5694], ["N", 0.0002, 0.3363, 0.569], ["Ga", 0.1669, 0.6662, 0.5279], ["Ga", 0.3334, 0.0011, 0.5277], ["Ga", 0.1658, 0.1652, 0.5292], ["Ga", 0.3318, 0.4982, 0.5287], ["Ga", 0.5006, 0.833, 0.528], ["Ga", 0.4995, 0.3332, 0.5288], ["Ga", 0.6651, 0.6664, 0.5284], ["Ga", 0.8347, 0.9995, 0.529], ["Ga", 0.6673, 0.1673, 0.5273], ["Ga", 0.833, 0.4991, 0.5284], ["Ga", 0.0, 0.8337, 0.5286], ["Ga", 0.0008, 0.3343, 0.5286], ["N", 0.0, 0.5, 0.515], ["N", 0.1667, 0.8333, 0.515], ["N", 0.0, 0.0, 0.515], ["N", 0.1667, 0.3333, 0.515], ["N", 0.3333, 0.6667, 0.515], ["N", 0.3333, 0.1667, 0.515], ["N", 0.5, 0.5, 0.515], ["N", 0.6667, 0.8333, 0.515], ["N", 0.5, 0.0, 0.515], ["N", 0.6667, 0.3333, 0.515], ["N", 0.8333, 0.6667, 0.515], ["N", 0.8333, 0.1667, 0.515], ["Ga", 0.0, 0.5, 0.4744], ["Ga", 0.1667, 0.8333, 0.4744], ["Ga", 0.0, 0.0, 0.4744], ["Ga", 0.1667, 0.3333, 0.4744], ["Ga", 0.3333, 0.6667, 0.4744], ["Ga", 0.3333, 0.1667, 0.4744], ["Ga", 0.5, 0.5, 0.4744], ["Ga", 0.6667, 0.8333, 0.4744], ["Ga", 0.5, 0.0, 0.4744], ["Ga", 0.6667, 0.3333, 0.4744], ["Ga", 0.8333, 0.6667, 0.4744], ["Ga", 0.8333, 0.1667, 0.4744], ["N", 0.1667, 0.6667, 0.4611], ["N", 0.3333, 1.0, 0.4611], ["N", 0.1667, 0.1667, 0.4611], ["N", 0.3333, 0.5, 0.4611], ["N", 0.5, 0.8333, 0.4611], ["N", 0.5, 0.3333, 0.4611], ["N", 0.6667, 0.6667, 0.4611], ["N", 0.8333, 1.0, 0.4611], ["N", 0.6667, 0.1667, 0.4611], ["N", 0.8333, 0.5, 0.4611], ["N", 0.0, 0.8333, 0.4611], ["N", 1.0, 0.3333, 0.4611], ["Ga", 0.1667, 0.6667, 0.4205], ["Ga", 0.3333, 1.0, 0.4205], ["Ga", 0.1667, 0.1667, 0.4205], ["Ga", 0.3333, 0.5, 0.4205], ["Ga", 0.5, 0.8333, 0.4205], ["Ga", 0.5, 0.3333, 0.4205], ["Ga", 0.6667, 0.6667, 0.4205], ["Ga", 0.8333, 1.0, 0.4205], ["Ga", 0.6667, 0.1667, 0.4205], ["Ga", 0.8333, 0.5, 0.4205], ["Ga", 0.0, 0.8333, 0.4205], ["Ga", 1.0, 0.3333, 0.4205], ["N", 0.0, 0.5, 0.4072], ["N", 0.1667, 0.8333, 0.4072], ["N", 0.0, 0.0, 0.4072], ["N", 0.1667, 0.3333, 0.4072], ["N", 0.3333, 0.6667, 0.4072], ["N", 0.3333, 0.1667, 0.4072], ["N", 0.5, 0.5, 0.4072], ["N", 0.6667, 0.8333, 0.4072], ["N", 0.5, 0.0, 0.4072], ["N", 0.6667, 0.3333, 0.4072], ["N", 0.8333, 0.6667, 0.4072], ["N", 0.8333, 0.1667, 0.4072], ["Ga", 0.0, 0.5, 0.3666], ["Ga", 0.1667, 0.8333, 0.3666], ["Ga", 0.0, 0.0, 0.3666], ["Ga", 0.1667, 0.3333, 0.3666], ["Ga", 0.3333, 0.6667, 0.3666], ["Ga", 0.3333, 0.1667, 0.3666], ["Ga", 0.5, 0.5, 0.3666], ["Ga", 0.6667, 0.8333, 0.3666], ["Ga", 0.5, 0.0, 0.3666], ["Ga", 0.6667, 0.3333, 0.3666], ["Ga", 0.8333, 0.6667, 0.3666], ["Ga", 0.8333, 0.1667, 0.3666], ["N", 0.1667, 0.6667, 0.3533], ["N", 0.3333, 1.0, 0.3533], ["N", 0.1667, 0.1667, 0.3533], ["N", 0.3333, 0.5, 0.3533], ["N", 0.5, 0.8333, 0.3533], ["N", 0.5, 0.3333, 0.3533], ["N", 0.6667, 0.6667, 0.3533], ["N", 0.8333, 1.0, 0.3533], ["N", 0.6667, 0.1667, 0.3533], ["N", 0.8333, 0.5, 0.3533], ["N", 0.0, 0.8333, 0.3533], ["N", 1.0, 0.3333, 0.3533], ["H", 0.3333, 1.0, 0.3322], ["H", 0.1667, 0.1667, 0.3322], ["H", 0.3333, 0.5, 0.3322], ["H", 0.5, 0.8333, 0.3322], ["H", 0.6667, 0.6667, 0.3322], ["H", 0.6667, 0.1667, 0.3322], ["H", 0.8333, 0.5, 0.3322], ["H", 0.0, 0.8333, 0.3322], ["H", 1.0, 0.3333, 0.3322], ["Ga", 0.0019, 0.5053, 0.001], ["Ga", 0.1709, 0.837, 0.0056], ["Ga", 0.999, 0.0099, 0.9977], ["Ga", 0.1688, 0.336, 0.0007], ["Ga", 0.338, 0.6659, 0.0009], ["Ga", 0.3341, 0.1697, 0.0014], ["Ga", 0.4997, 0.4991, 1.0], ["Ga", 0.6689, 0.8346, 0.0006], ["Ga", 0.4905, 0.9914, 0.9996], ["Ga", 0.6632, 0.3325, 0.002], ["Ga", 0.8306, 0.6637, 0.0011], ["Ga", 0.8337, 0.1741, 0.9983], ["N", 0.1714, 0.6707, 0.0142], ["N", 0.3334, 0.0046, 0.0147], ["N", 0.1633, 0.1667, 0.0137], ["N", 0.3332, 0.4994, 0.0143], ["N", 0.503, 0.8337, 0.0139], ["N", 0.4998, 0.3344, 0.0149], ["N", 0.6654, 0.666, 0.0135], ["N", 0.8341, 0.0072, 0.0128], ["N", 0.6614, 0.1599, 0.0124], ["N", 0.8337, 0.4991, 0.0143], ["N", 0.0008, 0.8387, 0.0112], ["N", 0.0015, 0.3369, 0.0126], ["Ga", 0.1677, 0.6661, 0.0548], ["Ga", 0.3351, 0.0022, 0.055], ["Ga", 0.1658, 0.1663, 0.0538], ["Ga", 0.3336, 0.4996, 0.0541], ["Ga", 0.5009, 0.8337, 0.054], ["Ga", 0.5001, 0.3339, 0.0544], ["Ga", 0.6654, 0.6661, 0.0539], ["Ga", 0.8336, 0.0015, 0.0533], ["Ga", 0.6662, 0.1649, 0.0534], ["Ga", 0.8333, 0.4996, 0.0543], ["Ga", 0.999, 0.8348, 0.0538], ["Ga", 0.0001, 0.3331, 0.0536], ["N", 0.0, 0.5, 0.0672], ["N", 0.1667, 0.8333, 0.0672], ["N", 0.0, 0.0, 0.0672], ["N", 0.1667, 0.3333, 0.0672], ["N", 0.3333, 0.6667, 0.0672], ["N", 0.3333, 0.1667, 0.0672], ["N", 0.5, 0.5, 0.0672], ["N", 0.6667, 0.8333, 0.0672], ["N", 0.5, 0.0, 0.0672], ["N", 0.6667, 0.3333, 0.0672], ["N", 0.8333, 0.6667, 0.0672], ["N", 0.8333, 0.1667, 0.0672], ["Ga", 0.0, 0.5, 0.1078], ["Ga", 0.1667, 0.8333, 0.1078], ["Ga", 0.0, 0.0, 0.1078], ["Ga", 0.1667, 0.3333, 0.1078], ["Ga", 0.3333, 0.6667, 0.1078], ["Ga", 0.3333, 0.1667, 0.1078], ["Ga", 0.5, 0.5, 0.1078], ["Ga", 0.6667, 0.8333, 0.1078], ["Ga", 0.5, 0.0, 0.1078], ["Ga", 0.6667, 0.3333, 0.1078], ["Ga", 0.8333, 0.6667, 0.1078], ["Ga", 0.8333, 0.1667, 0.1078], ["N", 0.1667, 0.6667, 0.1211], ["N", 0.3333, 1.0, 0.1211], ["N", 0.1667, 0.1667, 0.1211], ["N", 0.3333, 0.5, 0.1211], ["N", 0.5, 0.8333, 0.1211], ["N", 0.5, 0.3333, 0.1211], ["N", 0.6667, 0.6667, 0.1211], ["N", 0.8333, 1.0, 0.1211], ["N", 0.6667, 0.1667, 0.1211], ["N", 0.8333, 0.5, 0.1211], ["N", 0.0, 0.8333, 0.1211], ["N", 1.0, 0.3333, 0.1211], ["Ga", 0.1667, 0.6667, 0.1617], ["Ga", 0.3333, 1.0, 0.1617], ["Ga", 0.1667, 0.1667, 0.1617], ["Ga", 0.3333, 0.5, 0.1617], ["Ga", 0.5, 0.8333, 0.1617], ["Ga", 0.5, 0.3333, 0.1617], ["Ga", 0.6667, 0.6667, 0.1617], ["Ga", 0.8333, 1.0, 0.1617], ["Ga", 0.6667, 0.1667, 0.1617], ["Ga", 0.8333, 0.5, 0.1617], ["Ga", 0.0, 0.8333, 0.1617], ["Ga", 1.0, 0.3333, 0.1617], ["N", 0.0, 0.5, 0.1749], ["N", 0.1667, 0.8333, 0.1749], ["N", 0.0, 0.0, 0.1749], ["N", 0.1667, 0.3333, 0.1749], ["N", 0.3333, 0.6667, 0.1749], ["N", 0.3333, 0.1667, 0.1749], ["N", 0.5, 0.5, 0.1749], ["N", 0.6667, 0.8333, 0.1749], ["N", 0.5, 0.0, 0.1749], ["N", 0.6667, 0.3333, 0.1749], ["N", 0.8333, 0.6667, 0.1749], ["N", 0.8333, 0.1667, 0.1749], ["Ga", 0.0, 0.5, 0.2155], ["Ga", 0.1667, 0.8333, 0.2155], ["Ga", 0.0, 0.0, 0.2155], ["Ga", 0.1667, 0.3333, 0.2155], ["Ga", 0.3333, 0.6667, 0.2155], ["Ga", 0.3333, 0.1667, 0.2155], ["Ga", 0.5, 0.5, 0.2155], ["Ga", 0.6667, 0.8333, 0.2155], ["Ga", 0.5, 0.0, 0.2155], ["Ga", 0.6667, 0.3333, 0.2155], ["Ga", 0.8333, 0.6667, 0.2155], ["Ga", 0.8333, 0.1667, 0.2155], ["N", 0.1667, 0.6667, 0.2288], ["N", 0.3333, 1.0, 0.2288], ["N", 0.1667, 0.1667, 0.2288], ["N", 0.3333, 0.5, 0.2288], ["N", 0.5, 0.8333, 0.2288], ["N", 0.5, 0.3333, 0.2288], ["N", 0.6667, 0.6667, 0.2288], ["N", 0.8333, 1.0, 0.2288], ["N", 0.6667, 0.1667, 0.2288], ["N", 0.8333, 0.5, 0.2288], ["N", 0.0, 0.8333, 0.2288], ["N", 1.0, 0.3333, 0.2288], ["H", 0.3333, 1.0, 0.25], ["H", 0.1667, 0.1667, 0.25], ["H", 0.3333, 0.5, 0.25], ["H", 0.5, 0.8333, 0.25], ["H", 0.6667, 0.6667, 0.25], ["H", 0.6667, 0.1667, 0.25], ["H", 0.8333, 0.5, 0.25], ["H", 0.0, 0.8333, 0.25], ["H", 1.0, 0.3333, 0.25], ["O", 0.984, 0.2896, 0.6685], ["O", 0.6571, 0.8553, 0.6222], ["O", 0.2425, 0.2106, 0.7887], ["O", 0.0127, 0.7347, 0.8192], ["O", 0.2297, 0.7355, 0.9277], ["Si", 0.1073, 0.6901, 0.6362], ["O", 0.9808, 0.9324, 0.6247], ["O", 0.6374, 0.2792, 0.6185], ["O", 0.3947, 0.917, 0.9665], ["O", 0.6178, 0.809, 0.8055], ["O", 0.9328, 0.6398, 0.7078], ["Si", 0.0129, 0.1047, 0.8605], ["O", 0.2533, 0.4484, 0.6548], ["O", 0.1071, 0.3483, 0.7848], ["Si", 0.1285, 0.4574, 0.7591], ["O", 0.8156, 0.7685, 0.6689], ["Sm", 0.6396, 0.8237, 0.6907], ["Si", 0.1968, 0.9828, 0.8646], ["Si", 0.7248, 0.2544, 0.9448], ["O", 0.8259, 0.2611, 0.8625], ["Si", 0.8044, 0.4699, 0.7145], ["O", 0.048, 0.5374, 0.7679], ["O", 0.307, 0.3061, 0.919], ["O", 0.6948, 0.8422, 0.9631], ["O", 0.3164, 0.1416, 0.6204], ["O", 0.396, 0.378, 0.8679], ["O", 0.2035, 0.6808, 0.6601], ["O", 0.78, 0.0092, 0.7751], ["Si", 0.1709, 0.2836, 0.8062], ["Sm", 0.0459, 0.18, 0.7128], ["O", 0.4846, 0.8677, 0.6636], ["O", 0.3881, 0.6902, 0.6215], ["Sm", 0.207, 0.6484, 0.8791], ["Si", 0.6289, 0.991, 0.9132], ["O", 0.7575, 0.4582, 0.8693], ["O", 0.9677, 0.038, 0.9596], ["Si", 0.8424, 0.6717, 0.9324], ["O", 0.623, 0.0194, 0.8806], ["O", 0.8257, 0.3466, 0.7011], ["Si", 0.1464, 0.8755, 0.8084], ["O", 0.0971, 0.2572, 0.619], ["O", 0.349, 0.0685, 0.7656], ["O", 0.4589, 0.4891, 0.62], ["Si", 0.8263, 0.9243, 0.943], ["Sm", 0.038, 0.2669, 0.926], ["O", 0.4688, 0.4591, 0.9631], ["O", 0.769, 0.4526, 0.7466], ["O", 0.8659, 0.825, 0.9245], ["O", 0.0824, 0.3614, 0.7316], ["O", 0.0308, 0.548, 0.9646], ["Si", 0.8561, 0.4105, 0.8502], ["Si", 0.406, 0.5567, 0.6425], ["Si", 0.3326, 0.3213, 0.9525], ["Si", 0.6726, 0.1652, 0.6298], ["O", 0.9743, 0.6568, 0.9204], ["Si", 0.6605, 0.9746, 0.7977], ["O", 0.3181, 0.1779, 0.9641], ["O", 0.3566, 0.8476, 0.7473], ["O", 0.8454, 0.031, 0.8616], ["Si", 0.7446, 0.0938, 0.857], ["O", 0.1643, 0.8299, 0.8744], ["O", 0.0423, 0.9724, 0.8665], ["Si", 0.5153, 0.8512, 0.631], ["O", 0.3583, 0.6629, 0.9636], ["O", 0.093, 0.9374, 0.7835], ["Si", 0.3917, 0.495, 0.848], ["O", 0.2669, 0.8454, 0.7972], ["O", 0.8513, 0.2367, 0.9596], ["O", 0.7351, 0.6663, 0.7914], ["Si", 0.8275, 0.2225, 0.683], ["Si", 0.2076, 0.0829, 0.7673], ["Si", 0.0723, 0.5974, 0.9338], ["O", 0.5323, 0.3023, 0.9021], ["O", 0.4946, 0.8416, 0.9212], ["Si", 0.6942, 0.4169, 0.9006], ["O", 0.8206, 0.6435, 0.9643], ["Sm", 0.8783, 0.5491, 0.7843], ["O", 0.0841, 0.4829, 0.9144], ["O", 0.7829, 0.3605, 0.9182], ["O", 0.2802, 0.415, 0.824], ["Si", 0.38, 0.7239, 0.7361], ["O", 0.2962, 0.9369, 0.6796], ["O", 0.5471, 0.7728, 0.7344], ["O", 0.2051, 0.8309, 0.6178], ["O", 0.8076, 0.1675, 0.6176], ["O", 0.022, 0.5466, 0.6197], ["O", 0.1894, 0.3291, 0.9619], ["O", 0.0117, 0.7468, 0.6517], ["O", 0.5125, 0.6453, 0.6665], ["Sm", 0.7276, 0.8058, 0.7602], ["O", 0.3512, 0.5936, 0.8652], ["Si", 0.1168, 0.2919, 0.6515], ["O", 0.6878, 0.0615, 0.8261], ["Si", 0.3805, 0.2755, 0.8924], ["O", 0.0074, 0.5403, 0.8592], ["O", 0.0653, 0.1717, 0.8297], ["Si", 0.8907, 0.7751, 0.6386], ["O", 0.8155, 0.4136, 0.8191], ["O", 0.139, 0.1789, 0.6703], ["O", 0.7822, 0.7727, 0.7183], ["O", 0.6952, 0.5082, 0.6966], ["O", 0.2961, 0.5802, 0.7533], ["Si", 0.6738, 0.7045, 0.8191], ["Si", 0.3765, 0.7934, 0.9458], ["O", 0.7917, 0.6564, 0.6178], ["Sm", 0.9256, 0.7123, 0.8609], ["O", 0.5396, 0.5722, 0.8323], ["Si", 0.3217, 0.8084, 0.6783], ["O", 0.0731, 0.2107, 0.8863], ["O", 0.5339, 0.9907, 0.785], ["O", 0.715, 0.5634, 0.9127], ["O", 0.5285, 0.001, 0.6189], ["O", 0.8128, 0.085, 0.6995], ["O", 0.6906, 0.1647, 0.6629], ["O", 0.7855, 0.0119, 0.9206], ["O", 0.6151, 0.103, 0.9322], ["O", 0.651, 0.3108, 0.9649], ["Si", 0.8129, 0.6758, 0.697], ["O", 0.7872, 0.766, 0.8431], ["Si", 0.3796, 0.9432, 0.7738], ["Sm", 0.1971, 0.0182, 0.6511], ["O", 0.2306, 0.9984, 0.8319], ["O", 0.3018, 0.113, 0.8833], ["O", 0.14, 0.0948, 0.739], ["O", 0.3396, 0.7235, 0.7038]]}, "structure_after_r2scan": {"lattice_angstrom": [[9.567, 5.524, 0.0], [-9.567, 5.524, 0.0], [0.0, 0.0, 48.197]], "sites_fractional": [["Ga", 0.0024, 0.5036, 0.5829], ["Ga", 0.174, 0.8348, 0.5809], ["Ga", 0.0014, 0.9938, 0.5854], ["Ga", 0.1594, 0.3238, 0.5833], ["Ga", 0.3349, 0.6644, 0.5804], ["Ga", 0.335, 0.1674, 0.5834], ["Ga", 0.4964, 0.4981, 0.5829], ["Ga", 0.6706, 0.8352, 0.5826], ["Ga", 0.5018, 0.0032, 0.5778], ["Ga", 0.6642, 0.3303, 0.5813], ["Ga", 0.8286, 0.6626, 0.5809], ["Ga", 0.8362, 0.1677, 0.5806], ["N", 0.1706, 0.6664, 0.5681], ["N", 0.3356, 0.0021, 0.5676], ["N", 0.1635, 0.1602, 0.5696], ["N", 0.3265, 0.4939, 0.5693], ["N", 0.5015, 0.8328, 0.5684], ["N", 0.4997, 0.335, 0.569], ["N", 0.662, 0.6661, 0.5687], ["N", 0.8389, 0.9989, 0.5699], ["N", 0.6685, 0.1667, 0.5665], ["N", 0.8329, 0.4977, 0.5692], ["N", 0.0018, 0.83, 0.5695], ["N", 0.0009, 0.337, 0.5689], ["Ga", 0.1669, 0.6663, 0.528], ["Ga", 0.3332, 0.0009, 0.5277], ["Ga", 0.1658, 0.1652, 0.5292], ["Ga", 0.3318, 0.4982, 0.5286], ["Ga", 0.5005, 0.833, 0.5278], ["Ga", 0.4995, 0.3334, 0.5287], ["Ga", 0.6653, 0.6663, 0.5284], ["Ga", 0.8349, 0.9997, 0.5289], ["Ga", 0.6675, 0.1674, 0.5271], ["Ga", 0.8335, 0.4994, 0.5286], ["Ga", 0.0004, 0.8338, 0.5288], ["Ga", 0.0008, 0.3347, 0.5286], ["N", 0.0, 0.5, 0.515], ["N", 0.1667, 0.8333, 0.515], ["N", 0.0, 0.0, 0.515], ["N", 0.1667, 0.3333, 0.515], ["N", 0.3333, 0.6667, 0.515], ["N", 0.3333, 0.1667, 0.515], ["N", 0.5, 0.5, 0.515], ["N", 0.6667, 0.8333, 0.515], ["N", 0.5, 0.0, 0.515], ["N", 0.6667, 0.3333, 0.515], ["N", 0.8333, 0.6667, 0.515], ["N", 0.8333, 0.1667, 0.515], ["Ga", 0.0, 0.5, 0.4744], ["Ga", 0.1667, 0.8333, 0.4744], ["Ga", 0.0, 0.0, 0.4744], ["Ga", 0.1667, 0.3333, 0.4744], ["Ga", 0.3333, 0.6667, 0.4744], ["Ga", 0.3333, 0.1667, 0.4744], ["Ga", 0.5, 0.5, 0.4744], ["Ga", 0.6667, 0.8333, 0.4744], ["Ga", 0.5, 0.0, 0.4744], ["Ga", 0.6667, 0.3333, 0.4744], ["Ga", 0.8333, 0.6667, 0.4744], ["Ga", 0.8333, 0.1667, 0.4744], ["N", 0.1667, 0.6667, 0.4611], ["N", 0.3333, 1.0, 0.4611], ["N", 0.1667, 0.1667, 0.4611], ["N", 0.3333, 0.5, 0.4611], ["N", 0.5, 0.8333, 0.4611], ["N", 0.5, 0.3333, 0.4611], ["N", 0.6667, 0.6667, 0.4611], ["N", 0.8333, 1.0, 0.4611], ["N", 0.6667, 0.1667, 0.4611], ["N", 0.8333, 0.5, 0.4611], ["N", 0.0, 0.8333, 0.4611], ["N", 1.0, 0.3333, 0.4611], ["Ga", 0.1667, 0.6667, 0.4205], ["Ga", 0.3333, 1.0, 0.4205], ["Ga", 0.1667, 0.1667, 0.4205], ["Ga", 0.3333, 0.5, 0.4205], ["Ga", 0.5, 0.8333, 0.4205], ["Ga", 0.5, 0.3333, 0.4205], ["Ga", 0.6667, 0.6667, 0.4205], ["Ga", 0.8333, 1.0, 0.4205], ["Ga", 0.6667, 0.1667, 0.4205], ["Ga", 0.8333, 0.5, 0.4205], ["Ga", 0.0, 0.8333, 0.4205], ["Ga", 1.0, 0.3333, 0.4205], ["N", 0.0, 0.5, 0.4072], ["N", 0.1667, 0.8333, 0.4072], ["N", 0.0, 0.0, 0.4072], ["N", 0.1667, 0.3333, 0.4072], ["N", 0.3333, 0.6667, 0.4072], ["N", 0.3333, 0.1667, 0.4072], ["N", 0.5, 0.5, 0.4072], ["N", 0.6667, 0.8333, 0.4072], ["N", 0.5, 0.0, 0.4072], ["N", 0.6667, 0.3333, 0.4072], ["N", 0.8333, 0.6667, 0.4072], ["N", 0.8333, 0.1667, 0.4072], ["Ga", 0.0, 0.5, 0.3666], ["Ga", 0.1667, 0.8333, 0.3666], ["Ga", 0.0, 0.0, 0.3666], ["Ga", 0.1667, 0.3333, 0.3666], ["Ga", 0.3333, 0.6667, 0.3666], ["Ga", 0.3333, 0.1667, 0.3666], ["Ga", 0.5, 0.5, 0.3666], ["Ga", 0.6667, 0.8333, 0.3666], ["Ga", 0.5, 0.0, 0.3666], ["Ga", 0.6667, 0.3333, 0.3666], ["Ga", 0.8333, 0.6667, 0.3666], ["Ga", 0.8333, 0.1667, 0.3666], ["N", 0.1667, 0.6667, 0.3533], ["N", 0.3333, 1.0, 0.3533], ["N", 0.1667, 0.1667, 0.3533], ["N", 0.3333, 0.5, 0.3533], ["N", 0.5, 0.8333, 0.3533], ["N", 0.5, 0.3333, 0.3533], ["N", 0.6667, 0.6667, 0.3533], ["N", 0.8333, 1.0, 0.3533], ["N", 0.6667, 0.1667, 0.3533], ["N", 0.8333, 0.5, 0.3533], ["N", 0.0, 0.8333, 0.3533], ["N", 1.0, 0.3333, 0.3533], ["H", 0.3333, 1.0, 0.3322], ["H", 0.1667, 0.1667, 0.3322], ["H", 0.3333, 0.5, 0.3322], ["H", 0.5, 0.8333, 0.3322], ["H", 0.6667, 0.6667, 0.3322], ["H", 0.6667, 0.1667, 0.3322], ["H", 0.8333, 0.5, 0.3322], ["H", 0.0, 0.8333, 0.3322], ["H", 1.0, 0.3333, 0.3322], ["Ga", 0.0026, 0.5057, 0.0004], ["Ga", 0.1717, 0.8374, 0.0051], ["Ga", 0.9989, 0.0092, 0.9975], ["Ga", 0.1688, 0.3359, 0.0003], ["Ga", 0.3383, 0.6657, 0.0007], ["Ga", 0.334, 0.1699, 0.0007], ["Ga", 0.4994, 0.4987, 0.9991], ["Ga", 0.6694, 0.8346, 0.0003], ["Ga", 0.4909, 0.9913, 0.9997], ["Ga", 0.6633, 0.3325, 0.0018], ["Ga", 0.8311, 0.6636, 0.0012], ["Ga", 0.8341, 0.1746, 0.9984], ["N", 0.1716, 0.6708, 0.014], ["N", 0.3339, 0.0053, 0.0145], ["N", 0.1635, 0.1666, 0.0134], ["N", 0.3339, 0.4992, 0.014], ["N", 0.5036, 0.8334, 0.0139], ["N", 0.4998, 0.3347, 0.0145], ["N", 0.6653, 0.6655, 0.0133], ["N", 0.8345, 0.0073, 0.0127], ["N", 0.6618, 0.1602, 0.0125], ["N", 0.8345, 0.499, 0.0141], ["N", 0.0012, 0.8387, 0.0113], ["N", 0.0021, 0.3376, 0.0125], ["Ga", 0.1676, 0.6661, 0.0545], ["Ga", 0.335, 0.0024, 0.0548], ["Ga", 0.1657, 0.1664, 0.0536], ["Ga", 0.3337, 0.4995, 0.0539], ["Ga", 0.501, 0.8335, 0.0539], ["Ga", 0.4999, 0.334, 0.0542], ["Ga", 0.6651, 0.6658, 0.0537], ["Ga", 0.8335, 0.0015, 0.0532], ["Ga", 0.6661, 0.165, 0.0533], ["Ga", 0.8334, 0.4995, 0.0542], ["Ga", 0.9992, 0.8349, 0.0536], ["Ga", 0.0004, 0.3334, 0.0534], ["N", 0.0, 0.5, 0.0672], ["N", 0.1667, 0.8333, 0.0672], ["N", 0.0, 0.0, 0.0672], ["N", 0.1667, 0.3333, 0.0672], ["N", 0.3333, 0.6667, 0.0672], ["N", 0.3333, 0.1667, 0.0672], ["N", 0.5, 0.5, 0.0672], ["N", 0.6667, 0.8333, 0.0672], ["N", 0.5, 0.0, 0.0672], ["N", 0.6667, 0.3333, 0.0672], ["N", 0.8333, 0.6667, 0.0672], ["N", 0.8333, 0.1667, 0.0672], ["Ga", 0.0, 0.5, 0.1078], ["Ga", 0.1667, 0.8333, 0.1078], ["Ga", 0.0, 0.0, 0.1078], ["Ga", 0.1667, 0.3333, 0.1078], ["Ga", 0.3333, 0.6667, 0.1078], ["Ga", 0.3333, 0.1667, 0.1078], ["Ga", 0.5, 0.5, 0.1078], ["Ga", 0.6667, 0.8333, 0.1078], ["Ga", 0.5, 0.0, 0.1078], ["Ga", 0.6667, 0.3333, 0.1078], ["Ga", 0.8333, 0.6667, 0.1078], ["Ga", 0.8333, 0.1667, 0.1078], ["N", 0.1667, 0.6667, 0.1211], ["N", 0.3333, 1.0, 0.1211], ["N", 0.1667, 0.1667, 0.1211], ["N", 0.3333, 0.5, 0.1211], ["N", 0.5, 0.8333, 0.1211], ["N", 0.5, 0.3333, 0.1211], ["N", 0.6667, 0.6667, 0.1211], ["N", 0.8333, 1.0, 0.1211], ["N", 0.6667, 0.1667, 0.1211], ["N", 0.8333, 0.5, 0.1211], ["N", 0.0, 0.8333, 0.1211], ["N", 1.0, 0.3333, 0.1211], ["Ga", 0.1667, 0.6667, 0.1617], ["Ga", 0.3333, 1.0, 0.1617], ["Ga", 0.1667, 0.1667, 0.1617], ["Ga", 0.3333, 0.5, 0.1617], ["Ga", 0.5, 0.8333, 0.1617], ["Ga", 0.5, 0.3333, 0.1617], ["Ga", 0.6667, 0.6667, 0.1617], ["Ga", 0.8333, 1.0, 0.1617], ["Ga", 0.6667, 0.1667, 0.1617], ["Ga", 0.8333, 0.5, 0.1617], ["Ga", 0.0, 0.8333, 0.1617], ["Ga", 1.0, 0.3333, 0.1617], ["N", 0.0, 0.5, 0.1749], ["N", 0.1667, 0.8333, 0.1749], ["N", 0.0, 0.0, 0.1749], ["N", 0.1667, 0.3333, 0.1749], ["N", 0.3333, 0.6667, 0.1749], ["N", 0.3333, 0.1667, 0.1749], ["N", 0.5, 0.5, 0.1749], ["N", 0.6667, 0.8333, 0.1749], ["N", 0.5, 0.0, 0.1749], ["N", 0.6667, 0.3333, 0.1749], ["N", 0.8333, 0.6667, 0.1749], ["N", 0.8333, 0.1667, 0.1749], ["Ga", 0.0, 0.5, 0.2155], ["Ga", 0.1667, 0.8333, 0.2155], ["Ga", 0.0, 0.0, 0.2155], ["Ga", 0.1667, 0.3333, 0.2155], ["Ga", 0.3333, 0.6667, 0.2155], ["Ga", 0.3333, 0.1667, 0.2155], ["Ga", 0.5, 0.5, 0.2155], ["Ga", 0.6667, 0.8333, 0.2155], ["Ga", 0.5, 0.0, 0.2155], ["Ga", 0.6667, 0.3333, 0.2155], ["Ga", 0.8333, 0.6667, 0.2155], ["Ga", 0.8333, 0.1667, 0.2155], ["N", 0.1667, 0.6667, 0.2288], ["N", 0.3333, 1.0, 0.2288], ["N", 0.1667, 0.1667, 0.2288], ["N", 0.3333, 0.5, 0.2288], ["N", 0.5, 0.8333, 0.2288], ["N", 0.5, 0.3333, 0.2288], ["N", 0.6667, 0.6667, 0.2288], ["N", 0.8333, 1.0, 0.2288], ["N", 0.6667, 0.1667, 0.2288], ["N", 0.8333, 0.5, 0.2288], ["N", 0.0, 0.8333, 0.2288], ["N", 1.0, 0.3333, 0.2288], ["H", 0.3333, 1.0, 0.25], ["H", 0.1667, 0.1667, 0.25], ["H", 0.3333, 0.5, 0.25], ["H", 0.5, 0.8333, 0.25], ["H", 0.6667, 0.6667, 0.25], ["H", 0.6667, 0.1667, 0.25], ["H", 0.8333, 0.5, 0.25], ["H", 0.0, 0.8333, 0.25], ["H", 1.0, 0.3333, 0.25], ["O", 0.9827, 0.2931, 0.6676], ["O", 0.658, 0.8569, 0.6211], ["O", 0.1943, 0.1932, 0.7824], ["O", 0.999, 0.7293, 0.8223], ["O", 0.2319, 0.7396, 0.9278], ["Si", 0.1141, 0.6922, 0.6371], ["O", 0.9837, 0.9341, 0.6244], ["O", 0.6416, 0.284, 0.618], ["O", 0.396, 0.9158, 0.9666], ["O", 0.6262, 0.8264, 0.8043], ["O", 0.93, 0.6445, 0.7084], ["Si", 0.999, 0.1047, 0.8578], ["O", 0.2531, 0.4557, 0.654], ["O", 0.1435, 0.3957, 0.792], ["Si", 0.142, 0.4744, 0.7627], ["O", 0.8223, 0.7756, 0.6688], ["Sm", 0.6331, 0.832, 0.6931], ["Si", 0.1928, 0.9935, 0.8624], ["Si", 0.7243, 0.2524, 0.9453], ["O", 0.8242, 0.2586, 0.863], ["Si", 0.8013, 0.4739, 0.7132], ["O", 0.0509, 0.5466, 0.7683], ["O", 0.3001, 0.3044, 0.9181], ["O", 0.6931, 0.8387, 0.9628], ["O", 0.3215, 0.1429, 0.6198], ["O", 0.4374, 0.4198, 0.8715], ["O", 0.2085, 0.6846, 0.662], ["O", 0.7735, 0.0429, 0.776], ["Si", 0.1614, 0.2747, 0.8064], ["Sm", 0.0421, 0.1871, 0.7129], ["O", 0.4856, 0.8745, 0.662], ["O", 0.389, 0.6919, 0.6208], ["Sm", 0.2059, 0.6534, 0.8762], ["Si", 0.628, 0.9898, 0.9137], ["O", 0.741, 0.4434, 0.8693], ["O", 0.9666, 0.0303, 0.9593], ["Si", 0.8427, 0.6692, 0.9324], ["O", 0.6163, 0.0202, 0.8815], ["O", 0.8304, 0.3579, 0.6987], ["Si", 0.1262, 0.865, 0.809], ["O", 0.0984, 0.261, 0.6187], ["O", 0.3094, 0.0504, 0.764], ["O", 0.4568, 0.489, 0.6196], ["Si", 0.8247, 0.9202, 0.9427], ["Sm", 0.0374, 0.2671, 0.9238], ["O", 0.4675, 0.4584, 0.9622], ["O", 0.759, 0.4428, 0.7448], ["O", 0.8611, 0.8199, 0.9235], ["O", 0.0927, 0.3616, 0.7379], ["O", 0.0311, 0.5481, 0.9638], ["Si", 0.8463, 0.4052, 0.8505], ["Si", 0.4075, 0.561, 0.6419], ["Si", 0.33, 0.3205, 0.9517], ["Si", 0.6726, 0.167, 0.6291], ["O", 0.9768, 0.6598, 0.9201], ["Si", 0.6467, 0.9849, 0.7975], ["O", 0.3173, 0.1779, 0.9634], ["O", 0.3481, 0.8504, 0.7461], ["O", 0.8312, 0.0243, 0.8606], ["Si", 0.7334, 0.0919, 0.857], ["O", 0.1674, 0.8461, 0.874], ["O", 0.0355, 0.9778, 0.8642], ["Si", 0.5171, 0.853, 0.6301], ["O", 0.3569, 0.6607, 0.9634], ["O", 0.056, 0.9154, 0.7846], ["Si", 0.3893, 0.4816, 0.8453], ["O", 0.2416, 0.8335, 0.7956], ["O", 0.85, 0.2351, 0.9601], ["O", 0.7397, 0.6812, 0.7903], ["Si", 0.8255, 0.2289, 0.6819], ["Si", 0.1628, 0.054, 0.7659], ["Si", 0.0759, 0.6006, 0.9332], ["O", 0.5264, 0.2953, 0.9044], ["O", 0.4958, 0.8391, 0.9215], ["Si", 0.6888, 0.4085, 0.9012], ["O", 0.8232, 0.645, 0.9643], ["Sm", 0.865, 0.5425, 0.7838], ["O", 0.0872, 0.4884, 0.9133], ["O", 0.7823, 0.3551, 0.9181], ["O", 0.286, 0.341, 0.8286], ["Si", 0.3962, 0.7393, 0.7381], ["O", 0.3029, 0.9395, 0.6822], ["O", 0.5636, 0.7961, 0.7393], ["O", 0.2125, 0.8305, 0.6181], ["O", 0.8086, 0.1697, 0.6174], ["O", 0.0312, 0.5494, 0.6201], ["O", 0.1882, 0.3283, 0.9617], ["O", 0.0164, 0.7486, 0.6516], ["O", 0.5154, 0.6517, 0.6652], ["Sm", 0.784, 0.8576, 0.7618], ["O", 0.3241, 0.5721, 0.857], ["Si", 0.1183, 0.2987, 0.651], ["O", 0.6646, 0.0618, 0.8271], ["Si", 0.3868, 0.2885, 0.8917], ["O", 0.994, 0.5386, 0.8599], ["O", 0.0319, 0.1612, 0.8259], ["Si", 0.8953, 0.7777, 0.6387], ["O", 0.8057, 0.401, 0.8192], ["O", 0.1437, 0.1897, 0.6702], ["O", 0.7775, 0.7739, 0.7182], ["O", 0.6947, 0.5133, 0.695], ["O", 0.3056, 0.5947, 0.7542], ["Si", 0.6615, 0.7057, 0.8169], ["Si", 0.3769, 0.7926, 0.9458], ["O", 0.7964, 0.6591, 0.6179], ["Sm", 0.9089, 0.7132, 0.8646], ["O", 0.5145, 0.5684, 0.8238], ["Si", 0.3311, 0.8139, 0.6792], ["O", 0.0695, 0.2179, 0.882], ["O", 0.5105, 0.9893, 0.7858], ["O", 0.7171, 0.559, 0.9127], ["O", 0.5315, 0.0038, 0.6178], ["O", 0.8097, 0.0941, 0.6995], ["O", 0.6874, 0.1664, 0.6623], ["O", 0.7851, 0.0097, 0.9204], ["O", 0.6143, 0.0999, 0.9333], ["O", 0.652, 0.3128, 0.9648], ["Si", 0.8113, 0.6811, 0.6969], ["O", 0.7559, 0.7465, 0.8441], ["Si", 0.3574, 0.9372, 0.7732], ["Sm", 0.2032, 0.025, 0.6526], ["O", 0.2196, 0.9995, 0.8293], ["O", 0.3016, 0.1357, 0.8778], ["O", 0.0688, 0.036, 0.739], ["O", 0.3757, 0.7417, 0.7041]]}, "definitions": "The barrier for holes is the channel's valence edge less the insulator's, and that for electrons is the insulator's conduction edge less the channel's. By our own rule, the glass's valence edge passes over one filled level for every 20 anions, which in oxides usually puts it 0.2 to 0.7 eV under the highest, and with nitrogen can put it further. Its conduction edge passes over up to as many empty levels that are spread over fewer than ten atoms.", "run_times": ["r²SCAN and HSE06 on the channel's crystal in our DFT code (4 atoms): 11 s on 16 vCPUs (Intel Xeon).", "melt, quench and vibrations of the glass with PET-MAD, 6 runs (116 atoms): 2,537 to 2,732 s each on 4 vCPUs (AMD EPYC).", "r²SCAN relaxation of the glass in our DFT code, 6 runs (116 atoms): 136 to 487 s each on 16 vCPUs (AMD EPYC, Intel Xeon).", "levels of the glass in our DFT code, once with HSE06 and twice with dielectric-dependent PBE0, 6 runs (116 atoms): 236 to 790 s each on 16 vCPUs (AMD EPYC, Intel Xeon).", "melt and quench of the insulator on the channel with PET-MAD, 10 runs (293 atoms): 911 to 1,542 s each on 16 vCPUs (AMD EPYC, Intel Xeon).", "r²SCAN relaxation of the stack in our DFT code, 10 runs (383 atoms): 429 to 1,152 s each on 16 vCPUs (AMD EPYC, Intel Xeon)."]}